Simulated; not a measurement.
{"formula": "La8Ir3Te4S", "space_group": "R-3m", "property": "orbital make-up of the electronic states", "method": {"name": "r²SCAN+rVV10, with Löwdin's projections of the states", "program": "our DFT code", "known_error": "In our tests on 61 crystals, our DFT code and VASP agreed within 0.05 eV on a centre and 1 point on a share nine times in ten, but another choice of orbitals often changes a share by 10 to 60% of itself, and typically moves a centre by 0.1 eV, or by 0.3 for an early metal's d and 0.7 for a metal's p."}, "notes": ["Our DFT code projects the states on free atoms' orbitals, made orthogonal by Löwdin's method, and our own script averages over energy, so counts and shares are approximate.", "A shell's centre is the mean energy of the middle 80% of its filled states, over all its element's atoms, and its marks are the means around their 10% and 90% points. Its count includes its share of the bonds, so a formally empty shell has one too.", "Energies are from the Fermi level, and states are counted down to −12 eV, or −17 for La 5d, Te 5s, Te 5p and S 3p. A shell may have gaps between its marks, so its centre is a mean and needn't be a level. Weight in a distant band can pull a mark far out, and the centre too.", "Densities of states are of both spins, and are converged to about 5%, except beside narrow peaks and in dips. Those at the Fermi level are averaged over about 0.1 eV, so beside a steep edge they take in its tail.", "The rest of the states lies in shells that aren't named, such as most elements' outer s, or in no orbital, as between the atoms. Most metals' empty p shells aren't projected on, so their neighbours' counts and shares take in part of that weight.", "The d shell of La is wide enough to take in part of the neighbours' states, so its weight in the filled states and at the Fermi level can be too high.", "The f shell of La is empty in the free atom, so its count is mixed in from other states, and its weight in the filled states and at the Fermi level depends much on the projection.", "These states are calculated without spin–orbit coupling, which would split Ir 5d and Te 5p."], "structure": {"cell": {"a": 8.592, "c": 22.649}, "sites": [["La", "6c", 0, 0, 0.2371], ["La", "18h", 0.1614, 0.8386, 0.0965], ["Ir", "9d", 0.5, 0, 0.5], ["Te", "3a", 0, 0, 0], ["Te", "9e", 0.5, 0, 0], ["S", "3b", 0, 0, 0.5]], "relaxed_in": "r²SCAN+rVV10", "starting_structure": "a calculated one from the Alexandria database"}, "values": {"filled_shells": {"La 5d": {"electrons_per_atom": 2.0, "centre_eV": -2.87, "lower_mark_eV": -6.2, "upper_mark_eV": -0.3}, "La 4f": {"electrons_per_atom": 0.2, "centre_eV": -2.34, "lower_mark_eV": -3.6, "upper_mark_eV": -0.6}, "Ir 5d": {"electrons_per_atom": 8.1, "centre_eV": -2.61, "lower_mark_eV": -3.3, "upper_mark_eV": -2.1}, "Te 5s": {"electrons_per_atom": 1.6, "centre_eV": -11.54, "lower_mark_eV": -11.8, "upper_mark_eV": -11.2}, "Te 5p": {"electrons_per_atom": 4.5, "centre_eV": -3.21, "lower_mark_eV": -4.2, "upper_mark_eV": -2.0}, "S 3p": {"electrons_per_atom": 4.6, "centre_eV": -4.47, "lower_mark_eV": -4.9, "upper_mark_eV": -3.4}}, "states_at_the_fermi_level_per_eV_per_atom": 0.75, "mean_states_per_eV_per_atom_in_ranges_from_the_fermi_level": {"−1.5 to 0 eV": 0.21, "−0.3 to 0 eV": 0.61, "0 to 0.3 eV": 0.78, "0 to 1.5 eV": 0.75}, "shares_at_the_fermi_level_percent": {"La 5d": 67, "La 4f": 6, "Te 5p": 5, "Ir 5d": 4, "S 3p": 1, "the rest": 17}, "states_at_the_fermi_level_per_eV_per_atom_of_its_element": {"La 5d": 1.0, "La 4f": 0.095, "Ir 5d": 0.14, "Te 5s": 0.012, "Te 5p": 0.14, "S 3p": 0.11}}, "ground_state": {"method": "r²SCAN+rVV10", "program": "our DFT code", "energy_above_hull_meV_per_atom": 18, "magnetic_order": "none"}, "notes_on_the_results": {"notes": ["Within 1.5 eV of the Fermi level the density of states, per eV and atom and averaged over about 0.1 eV, is highest (0.94) at +0.55 eV. Unaveraged, it is under 0.002, as in a gap or a very light band, from about −1.57 to −1.17 eV."]}, "run_times": {"this_property": ["Our DFT code, r²SCAN+rVV10 single point with density of states (16 atoms, 5×5×5 k-mesh, 10×10×10 k-mesh for the density of states): 40 s on 16 vCPUs (AMD EPYC)."]}}